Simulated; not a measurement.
{"formula": "CaNi2TeO6", "space_group": "R3", "property": "spontaneous polarisation and its reversal", "method": {"name": "r²SCAN+U (U = 2.4 eV on Ni), by the Berry phase along a path from a relaxed non-polar structure, at 0 K", "program": "The DFT code, with our own scripts for that structure, the path, the branch and the barrier", "known_error": "In our tests on 22 ferroelectric phases, the polarisation at 0 K was typically 28% from the one measured at finite temperature and usually too high, by half or more in all five with barriers under 5 meV per atom. At worst it was 6.6 times the measured one in SrBi₂Ta₂O₉ and 3.5 times in Sn₂P₂S₆, or 1.9 and 2.3 times other published values, which we took up only after seeing those misses. No measurement tests the barrier or the field."}, "notes": ["The polarisation is the change from the reference, a non-polar structure halfway to the reversed crystal, on the one branch that the Berry phase follows over 10 points of a path from there to the crystal, which are interpolated and not relaxed. It is the charge that this route carries, and one that moves other atoms, or turns whole molecules, can give another size or the opposite sign.", "The reference was relaxed with its symmetry held, and is given with its own axes, origin and order of sites.", "The shifts of the crystal's sites run from the reference to the crystal, and are measured from the mean of the O atoms.", "The ideal field comes from the path's steepest slope of the energy against the polarisation, with the whole crystal turning over at once. Real crystals switch at far lower fields, by moving the walls between domains, if they don't break down first.", "Of five far references that were found, DFT was given only the two that a learned potential, PET-OMat, chose after relaxing each itself. No value here is the potential's.", "References were sought only in the crystal's primitive cell. An antipolar order that needs a larger cell wasn't tried, and could lie far lower, even below the crystal.", "The values leave out spin–orbit coupling.", "The remaining notes are on the crystal's structure and ground state.", "In our tests on oxides of divalent Mn or Ni, the gap in r²SCAN with a U was mostly too narrow, by up to 1.8 eV.", "r²SCAN+U can choose the wrong magnetic order, or give one to a crystal that really has none."], "caution": "Some of these results are doubtful; see the notes after them.", "structure": {"cell": {"a": 5.256, "c": 14.368}, "sites": [["Ca", "3a", 0, 0, 0], ["Ni", "3a", 0, 0, 0.2049], ["Ni", "3a", 0, 0, 0.7139], ["Te", "3a", 0, 0, 0.5161], ["O", "9b", 0.0182, 0.3406, 0.1165], ["O", "9b", 0.0722, 0.7042, 0.2709]], "relaxed_in": "r²SCAN+U (U = 2.4 eV on Ni)", "starting_structure": "a calculated one from the Alexandria database"}, "values": {"spontaneous_polarisation_μC_per_cm2": 75.9, "switching_barrier_upper_bound_meV_per_atom": 200, "polar_well_depth_upper_bound_meV_per_atom": 61.4, "ideal_switching_field_upper_bound_MV_per_cm": 144, "its_components_along_the_axes_μC_per_cm2": {"c": -75.9}, "quanta_between_branches_μC_per_cm2": {"c": 201}, "shifts_along_the_polarisation_Å": {"Ca": 0.39, "Ni1": 1.8, "Ni2": 0.14, "Te": 0.16, "O1": -0.11, "O2": 0.11}, "reference_band_gap_eV": 3.18, "reference_energy_above_the_crystal_meV_per_atom": 61.4, "reference_structure": {"space_group": "R-3", "cell": {"a": 5.383, "c": 14.158}, "sites": [["Ca", "3a", 0, 0, 0], ["Ni", "6c", 0, 0, 0.303], ["Te", "3b", 0, 0, 0.5], ["O", "18f", 0.0128, 0.2881, 0.4152]]}}, "ground_state": {"method": "r²SCAN+U", "program": "dft", "energy_above_hull_meV_per_atom": 18, "magnetic_order": "ferrimagnetic"}, "notes_on_the_results": {"notes": ["The path has a hump, 45% of the way from the crystal to the reference. It may be far smaller or absent on a better path, and another route could be easier. Without the hump, the barrier would be the reference's own height.", "The path has a gap at every point that was calculated.", "Another reference, in space group R32, lies 432 meV per atom above the crystal. It gives no polarisation, since it came out with no gap, or one under 0.15 eV, which in a magnet may be a failing of the calculation.", "The search went on to far references, which take a large shear, or a shift of over 1.2 Å for some atom or 0.56 Å as a root mean square. Their paths' values are printed only for comparison, since a real crystal may well not switch by so long a route.", "A far one, in space group C2/m, lies 267 meV per atom above the crystal. Its unrelaxed path's barrier is 374 meV per atom, and it carries 9.0 μC/cm².", "A far one, in space group R32, lies 342 meV per atom above the crystal. It gives no polarisation, since the electrons' state and its Berry phase couldn't be followed smoothly to it.", "The remaining notes are on the crystal's structure and ground state.", "Its opposed Ni moments are equal, as in an antiferromagnet, and it counts as ferrimagnetic only because no symmetry relates their sites."]}, "run_times": {"this_property": ["r²SCAN+U relaxation, 7 runs (10 atoms, spin-polarised): from 12 s (108 k-points, 7 steps) to 45 s (100 k-points, 15 steps) on 16 vCPUs, summing to 2.8 min.", "r²SCAN+U single point (10 atoms, 1,024 k-points, spin-polarised): 20 s on 16 vCPUs (AMD EPYC).", "r²SCAN+U single point, 2 runs (10 atoms, 7×7×7 k-mesh, spin-polarised): 34 to 39 s each on 4 vCPUs (AMD EPYC).", "r²SCAN+U single point with band energies, 7 runs (10 atoms, spin-polarised): from 10 s (7×7×7 k-mesh, bands at 18 k-points) to 30 s (336 k-points, bands at 292 k-points) on 16 vCPUs (AMD EPYC), summing to 2.2 min.", "r²SCAN+U single point with Berry-phase polarisation, 31 runs (10 atoms, spin-polarised): from 15 s (5×5×5 k-mesh) to 66 s (7×7×7 k-mesh) on 4 vCPUs (AMD EPYC), summing to 18 min.", "r²SCAN+U single point with Berry-phase polarisation, 9 runs (10 atoms, 7×7×7 k-mesh, spin-polarised): 24 to 45 s each on 16 vCPUs, summing to 5.4 min.", "The learned potential PET-OMat, screening of polarisation-switching paths (10 atoms, 5 paths): 30 s on 4 vCPUs (AMD EPYC).", "Together these used 4.1 vCPU-hours."]}}